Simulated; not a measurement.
{"material": "amorphous SiO₂/largely crystalline HfO₂ with an oxide layer of 75% Sm and 25% Ta", "family": "dipole layers between amorphous silica and largely crystalline hafnia", "design": {"dopant": "Sm", "codopant": "Ta", "share": 25}, "added_cations_1e14_per_cm2": {"Sm": 5.44, "Ta": 1.81}, "method": "Learned potentials made this structure. NEP89 quenched the two films, and PET-MAD relaxed them, and then, with every mass set to 25 u, melted the middle of the stack at 5000 K, held it at 3200 K for 4.5 ps, cooled it to 1400 K in 9 ps and then to 100 K, and relaxed it. r²SCAN in our DFT code at 500 eV (PAW, Γ point, dipole correction) then relaxed it for up to 12 steps, towards 0.12 eV/Å. Atoms tagged 0 stayed where the potentials put them, and those tagged 2 moved as one body. The undoped stacks' and crystalline oxides' values were calculated beforehand in our DFT code, with the same PAW files. A threshold shift is the vacuum step of a blank, which is the same stack with a layer of HfO₂, less this stack's. The learned potential is poor for open 4f shells, so it melted Y in place of Sm, and only the DFT relaxation tells the two apart. There Sm is trivalent, with its 4f electrons held in the core, so their levels are left out of the gap.", "check_against_measurements": "This method missed its check: for six elements, differences between mean shifts were 0.32 V off, where 0.25 was allowed and predicting no change gives 0.44. That supports a large change's direction, and not its size. The other quantities are unchecked. No measured shift was compared for Sm.", "limits": "There is no silicon channel, gate metal or fixed charge, and the layer was put at the interface by hand. The potentials have no explicit long-range electrostatics. PET-MAD's energies favour large dipoles more than r²SCAN's do, so it probably exaggerates differences between layers. The slab's free faces can set its gap. The melt's height is fixed by an assumed volume for each oxide, which the added thickness mostly repeats.", "note": "This is one small glass. Its step scatters from glass to glass by 0.6 to 1.2 V, depending on the layer, so only the mean of many is a prediction. A state's shares are as our DFT code divides it among the atoms, and another division would give other shares.", "caution": "Some of these results are doubtful; see the notes after them.", "zero_of_the_shifts": "The blank only adds HfO₂ to HfO₂, which should shift nothing, yet its vacuum step lies 0.26 ± 0.05 V from that of the stack with no layer, for an unknown cause. So the zero of these shifts is unsure by about that much, and those from the blank were mostly more negative than the measured ones.", "threshold_shift_of_all_cells_V": {"mean": -0.351, "standard_error": 0.07, "cells": 128, "mean_from_the_stack_with_no_layer": -0.087}, "r2SCAN": {"vacuum_step_hafnia_less_silica_eV": -1.439, "slab_gap_eV": 4.17, "highest_filled_state_shares": {"O": 0.95, "Si": 0.01, "Hf": 0.02, "Sm": 0.02, "Ta": 0.0}, "lowest_empty_state_shares": {"O": 0.4, "Si": 0.0, "Hf": 0.56, "Sm": 0.01, "Ta": 0.02}, "threshold_shift_V": -0.131, "largest_force_left_eV_per_angstrom": 0.119, "dopants": {"Sm": {"effective_coordination_number": 5.54, "oxygen_bond_angstrom": 2.367, "share_of_its_oxygens_on_Si": 0.24, "share_of_its_oxygens_on_Hf": 0.69}, "Ta": {"effective_coordination_number": 4.16, "oxygen_bond_angstrom": 1.882, "share_of_its_oxygens_on_Si": 0.2, "share_of_its_oxygens_on_Hf": 0.5}}, "Si_O_Si_bridges": 41, "oxygens_on_one_Si": 14, "O_O_bonds": 0}, "structure_from_the_learned_potentials": {"cell_angstrom": [10.5, 10.5, 30.0], "elements": "O Si Si O O Si Si O O Si O O O O O O Si Si O O O O O Si O O O O O Si O O Si Si Si O O O O O Si O Si O O Si O Si O O O O O O Si Si Si O Si O Si O O O O O Si Si Si O O O O O O O Hf O O Hf Hf O Hf O Hf O O Hf O O O Hf O O Hf O Hf O O Hf O O O O Hf O O O Hf Hf O O O Hf O Hf O Hf O O O Hf O Hf O Hf O O O Hf O O Hf O O Hf O Hf O O O Hf O O O Sm Sm O Sm O O O O O O Sm Ta O O O O Sm O Ta Sm O", "tags": "0111011010010010000011001111000001011000110100110100011000110100110110001221211212112121121222211112112222122112222121112112211212111221221121221111111111111111111111", "positions_angstrom": [[3.617, 1.126, 7.597], [1.571, 1.273, 11.001], [8.145, 0.624, 11.971], [8.192, 1.012, 10.413], [2.63, 7.328, 5.77], [6.89, 5.918, 11.942], [4.64, 7.915, 15.005], [6.095, 4.151, 6.007], [7.646, 6.961, 12.957], [1.507, 3.139, 6.393], [9.418, 0.23, 6.224], [2.002, 10.395, 11.722], [2.141, 4.634, 6.154], [0.182, 6.115, 6.216], [5.959, 2.963, 10.461], [10.441, 2.784, 6.06], [6.279, 2.517, 6.197], [1.749, 6.162, 6.546], [7.219, 9.412, 7.076], [8.988, 1.961, 8.147], [4.194, 8.847, 10.992], [9.759, 8.564, 13.787], [2.459, 2.173, 5.496], [8.832, 9.543, 7.176], [6.434, 4.473, 12.595], [1.872, 8.211, 10.205], [9.521, 7.557, 11.275], [2.389, 8.089, 12.85], [9.32, 8.074, 6.78], [2.61, 7.685, 8.866], [4.846, 8.746, 6.537], [6.202, 2.205, 7.796], [6.778, 5.261, 6.998], [8.714, 8.176, 12.591], [9.443, 6.507, 7.152], [0.293, 1.137, 10.02], [6.919, 1.623, 12.529], [1.699, 2.822, 7.988], [9.465, 6.393, 8.783], [7.808, 2.2, 5.746], [1.038, 0.028, 17.412], [5.634, 6.661, 11.243], [3.26, 8.761, 6.313], [10.403, 5.017, 10.794], [5.09, 1.649, 5.481], [9.194, 1.832, 6.522], [2.844, 1.675, 10.089], [2.621, 8.894, 11.502], [9.324, 9.931, 8.675], [7.917, 5.567, 10.748], [3.969, 6.852, 9.179], [2.619, 8.9, 7.791], [6.53, 4.688, 8.497], [1.29, 2.512, 12.028], [5.954, 2.944, 12.086], [3.077, 2.262, 8.624], [6.088, 8.315, 7.443], [6.265, 6.781, 6.953], [9.354, 6.198, 10.368], [1.206, 5.348, 13.251], [3.602, 1.123, 5.966], [4.695, 2.678, 13.058], [8.343, 5.433, 6.653], [1.749, 6.509, 8.154], [7.821, 9.524, 12.203], [4.949, 9.312, 14.277], [5.746, 3.326, 8.874], [9.366, 0.907, 9.321], [4.995, 7.678, 10.179], [5.972, 8.356, 9.076], [3.092, 10.142, 5.463], [4.138, 3.494, 8.724], [7.954, 0.939, 15.009], [0.299, 7.893, 22.513], [0.348, 9.644, 24.468], [1.636, 9.608, 20.906], [1.714, 9.642, 22.993], [2.887, 7.904, 18.68], [3.179, 7.934, 15.897], [6.963, 2.635, 23.012], [0.806, 7.952, 19.818], [5.551, 0.89, 22.523], [7.509, 7.829, 20.11], [2.097, 5.506, 15.646], [9.554, 4.386, 24.104], [10.206, 4.464, 16.371], [8.406, 9.64, 24.533], [2.513, 4.339, 20.187], [9.292, 1.497, 19.984], [8.074, 4.385, 22.725], [5.1, 0.499, 16.71], [6.963, 6.136, 23.011], [3.149, 9.64, 24.528], [8.408, 6.14, 24.533], [1.714, 2.641, 22.991], [6.845, 9.684, 20.836], [9.413, 5.626, 17.774], [5.968, 3.117, 15.544], [1.681, 6.256, 20.767], [6.966, 9.637, 23.007], [5.602, 7.998, 16.406], [4.224, 3.09, 19.821], [5.593, 2.636, 24.484], [5.547, 4.385, 22.525], [1.712, 6.142, 22.993], [2.829, 7.893, 22.709], [2.003, 4.454, 18.298], [8.077, 7.887, 22.72], [9.553, 7.888, 24.103], [5.717, 4.423, 20.398], [6.9, 6.107, 20.91], [5.548, 7.881, 22.525], [8.407, 2.635, 24.537], [9.555, 0.889, 24.102], [5.593, 6.134, 24.484], [4.26, 9.402, 17.567], [0.297, 4.391, 22.512], [5.728, 0.794, 20.372], [0.485, 9.845, 18.787], [6.546, 4.241, 18.592], [0.35, 2.642, 24.469], [1.242, 3.152, 16.548], [6.813, 2.69, 20.905], [4.296, 4.39, 24.106], [5.592, 9.638, 24.474], [2.645, 6.25, 17.343], [4.117, 5.641, 20.32], [2.831, 0.89, 22.707], [9.441, 8.058, 20.205], [4.296, 7.889, 24.106], [4.494, 5.398, 17.161], [9.195, 4.342, 19.242], [0.624, 0.886, 20.27], [2.827, 4.394, 22.709], [0.349, 6.14, 24.47], [9.757, 0.387, 14.629], [0.302, 0.895, 22.511], [4.297, 0.888, 24.104], [0.552, 6.829, 18.028], [1.628, 2.572, 20.794], [8.08, 0.888, 22.717], [6.284, 6.347, 17.381], [3.15, 2.641, 24.52], [3.15, 6.143, 24.525], [8.558, 2.465, 17.333], [4.054, 7.851, 20.518], [4.98, 2.669, 17.457], [6.532, 1.502, 18.744], [4.268, 4.361, 14.656], [3.162, 2.965, 16.056], [4.382, 10.123, 19.53], [9.221, 3.872, 13.344], [0.182, 2.079, 15.184], [0.944, 1.626, 17.945], [8.003, 7.03, 18.324], [1.31, 7.262, 14.369], [8.161, 2.715, 19.06], [7.776, 5.432, 16.392], [0.224, 9.955, 16.149], [9.557, 0.871, 12.684], [4.797, 6.456, 14.347], [5.755, 0.83, 14.628], [2.599, 10.32, 17.188], [0.251, 4.082, 12.395], [8.312, 3.423, 15.375], [5.677, 7.74, 19.008]]}, "structure_after_r2SCAN": {"cell_angstrom": [10.5, 10.5, 30.0], "elements": "O Si Si O O Si Si O O Si O O O O O O Si Si O O O O O Si O O O O O Si O O Si Si Si O O O O O Si O Si O O Si O Si O O O O O O Si Si Si O Si O Si O O O O O Si Si Si O O O O O O O Hf O O Hf Hf O Hf O Hf O O Hf O O O Hf O O Hf O Hf O O Hf O O O O Hf O O O Hf Hf O O O Hf O Hf O Hf O O O Hf O Hf O Hf O O O Hf O O Hf O O Hf O Hf O O O Hf O O O Sm Sm O Sm O O O O O O Sm Ta O O O O Sm O Ta Sm O", "tags": "0111011010010010000011001111000001011000110100110100011000110100110110001221211212112121121222211112112222122112222121112112211212111221221121221111111111111111111111", "positions_angstrom": [[3.617, 1.126, 7.597], [1.623, 1.213, 10.972], [8.256, 0.614, 11.977], [8.269, 1.016, 10.428], [2.63, 7.328, 5.77], [6.932, 5.857, 11.922], [4.654, 7.672, 14.893], [6.095, 4.151, 6.007], [7.628, 6.946, 12.933], [1.507, 3.139, 6.393], [9.418, 0.23, 6.224], [2.062, 10.359, 11.724], [2.141, 4.634, 6.154], [0.182, 6.115, 6.216], [6.035, 2.918, 10.421], [10.441, 2.784, 6.06], [6.279, 2.517, 6.197], [1.749, 6.162, 6.546], [7.219, 9.412, 7.076], [8.988, 1.961, 8.147], [4.215, 8.76, 11.048], [9.728, 8.506, 13.763], [2.459, 2.173, 5.496], [8.832, 9.543, 7.176], [6.48, 4.41, 12.576], [1.882, 8.196, 10.211], [9.473, 7.603, 11.23], [2.33, 8.051, 12.864], [9.32, 8.074, 6.78], [2.61, 7.685, 8.866], [4.846, 8.746, 6.537], [6.202, 2.205, 7.796], [6.778, 5.261, 6.998], [8.678, 8.164, 12.562], [9.443, 6.507, 7.152], [0.356, 1.097, 9.972], [7.117, 1.692, 12.549], [1.699, 2.822, 7.988], [9.465, 6.393, 8.783], [7.808, 2.2, 5.746], [1.2, -0.247, 17.324], [5.706, 6.57, 11.148], [3.26, 8.761, 6.313], [10.584, 5.162, 10.782], [5.09, 1.649, 5.481], [9.194, 1.832, 6.522], [2.896, 1.62, 10.066], [2.632, 8.84, 11.522], [9.324, 9.931, 8.675], [8.029, 5.479, 10.796], [3.969, 6.852, 9.179], [2.619, 8.9, 7.791], [6.53, 4.688, 8.497], [1.368, 2.461, 11.978], [6.05, 2.886, 12.034], [3.077, 2.262, 8.624], [6.088, 8.315, 7.443], [6.265, 6.781, 6.953], [9.406, 6.209, 10.366], [1.609, 5.207, 13.185], [3.602, 1.123, 5.966], [4.751, 2.504, 12.889], [8.343, 5.433, 6.653], [1.749, 6.509, 8.154], [7.807, 9.541, 12.221], [4.877, 9.082, 14.188], [5.746, 3.326, 8.874], [9.407, 0.905, 9.307], [5.016, 7.639, 10.172], [5.972, 8.356, 9.076], [3.092, 10.142, 5.463], [4.138, 3.494, 8.724], [8.048, 0.653, 14.923], [0.454, 7.633, 22.436], [0.502, 9.384, 24.391], [1.808, 9.324, 20.818], [1.868, 9.382, 22.916], [2.983, 7.638, 18.562], [3.226, 7.609, 15.824], [7.117, 2.375, 22.934], [0.929, 7.682, 19.738], [5.706, 0.63, 22.446], [7.619, 7.609, 20.01], [2.125, 5.148, 15.681], [9.709, 4.126, 24.026], [10.274, 4.234, 16.33], [8.561, 9.38, 24.456], [2.704, 4.051, 20.155], [9.463, 1.216, 19.894], [8.228, 4.125, 22.648], [5.257, 0.223, 16.648], [7.117, 5.876, 22.934], [3.304, 9.38, 24.45], [8.563, 5.88, 24.456], [1.868, 2.381, 22.913], [6.947, 9.446, 20.756], [9.485, 5.376, 17.724], [6.023, 2.883, 15.418], [1.889, 6.0, 20.697], [7.12, 9.377, 22.93], [5.674, 7.737, 16.25], [4.421, 2.748, 19.891], [5.747, 2.376, 24.406], [5.702, 4.125, 22.448], [1.867, 5.882, 22.916], [2.983, 7.633, 22.632], [2.198, 4.122, 18.274], [8.232, 7.627, 22.642], [9.707, 7.628, 24.026], [5.914, 4.162, 20.324], [7.03, 5.88, 20.821], [5.703, 7.621, 22.447], [8.562, 2.375, 24.459], [9.709, 0.629, 24.025], [5.748, 5.874, 24.407], [4.438, 9.14, 17.502], [0.452, 4.131, 22.434], [5.812, 0.593, 20.297], [0.629, 9.558, 18.688], [6.683, 3.973, 18.506], [0.504, 2.382, 24.392], [1.315, 2.921, 16.465], [7.017, 2.44, 20.83], [4.45, 4.13, 24.028], [5.747, 9.378, 24.397], [2.766, 5.942, 17.324], [4.306, 5.346, 20.098], [2.986, 0.63, 22.63], [9.557, 7.806, 20.095], [4.45, 7.629, 24.028], [4.615, 5.122, 17.032], [9.31, 4.069, 19.176], [0.792, 0.62, 20.162], [2.982, 4.134, 22.632], [0.503, 5.88, 24.392], [9.852, 0.132, 14.568], [0.456, 0.635, 22.434], [4.452, 0.628, 24.026], [0.663, 6.512, 17.986], [1.79, 2.29, 20.719], [8.234, 0.628, 22.639], [6.382, 6.123, 17.27], [3.305, 2.381, 24.443], [3.305, 5.883, 24.447], [8.713, 2.187, 17.25], [4.146, 7.622, 20.463], [5.035, 2.438, 17.38], [6.688, 1.227, 18.686], [4.216, 4.15, 14.501], [3.197, 2.636, 15.934], [4.511, 9.898, 19.435], [9.472, 3.976, 13.282], [0.243, 1.851, 15.138], [1.089, 1.344, 17.862], [8.094, 6.785, 18.238], [1.316, 7.125, 14.46], [8.313, 2.42, 18.975], [7.862, 5.234, 16.292], [0.414, 9.67, 16.039], [9.693, 0.772, 12.656], [4.819, 6.27, 14.156], [5.785, 0.608, 14.48], [2.76, 10.038, 17.123], [0.478, 4.111, 12.302], [8.405, 3.192, 15.221], [5.807, 7.573, 18.843]]}, "notes_on_the_results": {"known_limit": "Where our DFT code holds a lanthanide's 4f shell in the core, it uses pslibrary's PAW files with an added f projector. That projector was set by agreement with VASP, so a repeat in VASP isn't wholly independent. "}, "run_times": ["melt and quench of 2 cells with the learned potential PET-MAD, 64 runs (166 atoms): 3,091 to 5,809 s each on 4 vCPUs (AMD EPYC, Intel Xeon).", "r²SCAN relaxation in our DFT code, 128 runs (166 atoms): 147 to 1,119 s each on 16 vCPUs (AMD EPYC, Intel Xeon).", "HSE06 single point in our DFT code, 4 runs (166 atoms): 480 to 665 s each on 16 vCPUs (AMD EPYC)."]}